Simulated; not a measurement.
{"formula": "Pd14AgTe", "space_group": "Amm2", "property": "relaxed structure and formation energy", "method": {"name": "r²SCAN", "program": "dft", "known_error": "On alloys and other crystals with few anions or none in our tests, it missed measured formation enthalpies by 0.05 eV per atom and volumes by 1.5% on average. Its competing phases and elements may have used any of our builds. Put on one zero, their energies agreed within 0.13 meV per atom in nine of ten, but about one magnetic run in fifty ended in another state."}, "notes": ["A learned potential took the relaxation's first steps, and DFT finished it. No distortion of lower symmetry was looked for, except any that an order of spins or orbitals brings, so the crystal may be unstable against one.", "The values with spin–orbit coupling rest on a further run, with no atom moved and the spins started along c. All the others leave it out.", "The hull is built from a list of measured and predicted phases of these elements, in the same method. Most of those were relaxed by a learned potential and then loosely by DFT, which in a few left the potential's cell as it was.", "In our tests the cohesive energies of 22 transition metals missed by 0.4 eV per atom on average, and a compound carries its elements' errors in proportion.", "The states at the Fermi level are averaged over about 0.1 eV.", "A label such as Pd1 counts that element's sites, in the structure's order.", "The formation energy is relative to fcc Pd (ferromagnetic in r²SCAN, unlike the real metal; the moments lower that metal by about 10 meV per Pd atom), fcc Ag and trigonal Te.", "Our list of phases has no other structure of this formula, so none was compared."], "caution": "Some of these results are doubtful; see the notes after them.", "values": {"formation_energy_eV_per_atom": -0.043, "energy_above_hull_meV_per_atom": 45, "cohesive_energy_eV_per_atom": 3.95, "band_gap_eV": 0.0, "states_at_fermi_level_per_eV_per_atom": 1.15, "unenhanced_sommerfeld_coefficient_mJ_per_K2_per_mol_of_atoms": 2.71, "density_g_per_cm3": 11.56, "volume_Å3_per_atom": 15.49, "magnetic_order": "ferromagnetic", "kind_of_order_is_decided_in_this_method": false, "net_moment_μB_per_formula_unit": 2.39, "formation_energy_with_spin_orbit_eV_per_atom": -0.041, "band_gap_with_spin_orbit_eV": 0.0, "states_at_fermi_level_with_spin_orbit_per_eV_per_atom": 1.17, "dimensions_of_bonding": 3, "is_polar": true, "nearest_neighbours_Å": {"Pd–Pd": 2.73, "Pd–Ag": 2.75, "Pd–Te": 2.75}, "neighbours": {"Pd1, Pd2 and Pd5": "12 Pd at 2.73 to 2.89 Å [anticuboctahedron]", "Pd3": "11 Pd at 2.73 to 2.88 Å and 1 Te at 2.95 Å", "Pd4": "11 Pd at 2.75 to 2.88 Å and 1 Ag at 2.89 Å [cuboctahedron]", "Pd6": "2 Ag at 2.75 and 2.78 Å, 2 Te at 2.76 and 2.77 Å and 8 Pd at 2.79 to 2.91 Å", "Pd7": "1 Te at 2.75 Å, 10 Pd at 2.75 to 2.93 Å and 1 Ag at 2.78 Å", "Ag": "10 Pd (2 at 2.75, 6 at 2.78 and 2 at 2.89 Å) and 2 Te at 2.88 Å", "Te": "10 Pd at 2.75 to 2.95 Å and 2 Ag at 2.88 Å [TePd₁₀Ag₂ anticuboctahedron]"}, "lowest_mixture_of_other_formulas": [{"formula": "Pd", "share_of_atoms": 0.5}, {"formula": "Pd5Te", "space_group": "C2/m", "share_of_atoms": 0.375, "formation_energy_eV_per_atom": -0.208, "structure_is_by_analogy": true}, {"formula": "PdAg", "space_group": "R-3m", "share_of_atoms": 0.125, "formation_energy_eV_per_atom": -0.076, "structure_is_from": "the Materials Project"}], "energy_above_that_mixture_meV_per_atom": 45}, "structure": {"cell": {"a": 9.112, "b": 5.768, "c": 9.433}, "sites": [["Pd", "2a", 0, 0, 0], ["Pd", "2a", 0, 0, 0.4961], ["Pd", "4c", 0.244, 0, 0.6757], ["Pd", "4c", 0.2463, 0, 0.1807], ["Pd", "4d", 0, 0.2491, 0.7484], ["Pd", "4e", 0.5, 0.2479, 0.6169], ["Pd", "8f", 0.25, 0.2464, 0.929], ["Ag", "2b", 0.5, 0, 0.3641], ["Te", "2b", 0.5, 0, 0.8672]], "relaxed_in": "r²SCAN", "before_relaxation": {"source": "a calculated one from the Alexandria database", "space_group": "Amm2", "cell": {"a": 9.224, "b": 5.775, "c": 9.576}, "sites": [["Pd", "2a", 0, 0, 0], ["Pd", "2a", 0, 0, 0.4968], ["Pd", "4c", 0.2452, 0, 0.6733], ["Pd", "4c", 0.2469, 0, 0.1771], ["Pd", "4d", 0, 0.2492, 0.7488], ["Pd", "4e", 0.5, 0.2484, 0.6097], ["Pd", "8f", 0.2496, 0.2473, 0.9261], ["Ag", "2b", 0.5, 0, 0.3573], ["Te", "2b", 0.5, 0, 0.8604]]}}, "notes_on_the_results": {"notes": ["The magnetic order is undecided, since the lowest states are too close to rank with confidence. DFT often gives a metal weak moments that the real one lacks, so this one's may not be real."]}, "run_times": {"relaxation_and_ground_state": ["The learned potential PET-MAD, first guess at the structure, which DFT may not use (16 atoms): 13 s on 4 vCPUs (AMD EPYC).", "r²SCAN single point, 2 runs (16 atoms): 61 s (144 k-points, light settings) and 67 s (48 k-points, spin-polarised) on 4 vCPUs (Intel Xeon).", "r²SCAN single point, 39 runs: from 21 s (16 atoms, 144 k-points, spin-polarised, light settings) to 7.2 min (32 atoms, 480 k-points, spin-polarised) on 16 vCPUs (Intel Xeon), summing to 39 min.", "r²SCAN relaxation, 2 runs (16 atoms, 5 steps): 57 s (180 k-points, spin-polarised) and 97 s (960 k-points) on 16 vCPUs (Intel Xeon).", "r²SCAN single point, 17 runs (spin-polarised, light settings): from 77 s (32 atoms, 72 k-points) to 4.8 min (16 atoms, 144 k-points) on 16 vCPUs, summing to 47 min.", "r²SCAN single point with band energies (16 atoms, 960 k-points, bands at 154 k-points, spin-polarised): 2.7 min on 16 vCPUs (Intel Xeon).", "r²SCAN single point with density of states (16 atoms, 90 k-points, 720-point k-mesh for the density of states, spin-polarised): 85 s on 16 vCPUs (Intel Xeon).", "r²SCAN+SOC single point with density of states (16 atoms, 90 k-points, 720-point k-mesh for the density of states): 4.2 min on 16 vCPUs (Intel Xeon).", "Together these used 26 vCPU-hours."]}}